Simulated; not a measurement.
{"formula": "Ba2Cu(OH)6", "space_group": "P2_1/c", "property": "orbital make-up of the electronic states", "method": {"name": "r²SCAN+U (U = 3 eV on Cu), with Löwdin's projections of the states", "program": "our DFT code", "known_error": "In our tests on eleven compounds of Cr to Ni, VASP's U, which acts on other orbitals than our DFT code's, gave the d states 1 to 9 points more of the valence edge, in one made the lowest empty state another band's, and moved the d states' centre up by up to 0.4 eV and the anion's p down by up to 0.6 in the five where those were compared, while another choice of orbitals often changes a share by 10 to 60% of itself."}, "notes": ["Our DFT code projects the states on free atoms' orbitals, made orthogonal by Löwdin's method, and our own script averages over energy, so counts and shares are approximate.", "A shell's centre is the mean energy of the middle 80% of its filled states, over all its element's atoms, and its marks are the means around their 10% and 90% points. Its count includes its share of the bonds, so a formally empty shell has one too.", "What a shell has below the lowest energy that is counted, as in the 2s bands of N, O and F, is left out, so its count can be short.", "Energies are from the valence-band top, and states are counted down to −12 eV, or −17 for Ba 5p. A shell may have gaps between its marks, so its centre is a mean and needn't be a level. Weight in a distant band can pull a mark far out, and the centre too.", "The U lowers the filled states of the shell that it acts on and raises the empty ones, so these figures depend on its size.", "The shares of the highest filled and the lowest empty state are means over any states that are degenerate with them. Those within 0.3 eV can differ, since a flatter band nearby can outweigh that state.", "The rest of the states lies in shells that aren't named, such as most elements' outer s, or in no orbital, as between the atoms. Most metals' empty p shells aren't projected on, so their neighbours' counts and shares take in part of that weight.", "The empty d shell of Ba is projected on for the shares, and not for the counts.", "The d shell of Ba is wide enough to take in part of the neighbours' states, so its weight in the filled states can be too high.", "These states are calculated without spin–orbit coupling, which would split Ba 5p.", "The remaining notes are on the crystal's structure and ground state.", "In our tests on ten oxides and oxychlorides of divalent Cu, the gap in r²SCAN with a U missed measured ones by 0.4 eV on average, and was from 1.0 too narrow to 0.4 too wide.", "r²SCAN+U can choose the wrong magnetic order, or give one to a crystal that really has none."], "caution": "The crystal's structure or ground state is in some doubt; see the notes after the results.", "values": {"filled_shells": {"Ba 5p": {"electrons_per_atom": 5.9, "centre_eV": -10.71, "lower_mark_eV": -10.9, "upper_mark_eV": -9.5}, "Cu 3d": {"electrons_per_atom": 9.2, "centre_eV": -3.18, "lower_mark_eV": -5.2, "upper_mark_eV": -1.3}, "O 2p": {"electrons_per_atom": 5.2, "centre_eV": -2.69, "lower_mark_eV": -5.9, "upper_mark_eV": -1.0}, "H 1s": {"electrons_per_atom": 0.3, "centre_eV": -5.52, "lower_mark_eV": -6.7, "upper_mark_eV": -3.8}}, "shares_within_0.3_eV_of_the_valence_band_top_percent": {"O 2p": 72, "Cu 3d": 21, "Ba 5d": 2, "the rest": 4}, "shares_within_0.3_eV_of_the_conduction_band_bottom_percent": {"Cu 3d": 64, "O 2p": 28, "Ba 5d": 2, "H 1s": 1, "the rest": 5}, "shares_of_the_highest_filled_state_percent": {"O 2p": 74, "Cu 3d": 21, "Ba 5d": 1, "H 1s": 1, "the rest": 4}, "shares_of_the_lowest_empty_state_percent": {"Cu 3d": 64, "O 2p": 26, "Ba 5d": 3, "H 1s": 1, "the rest": 6}}, "structure": {"cell": {"a": 6.002, "b": 6.499, "c": 10.051, "beta": 124.12}, "sites": [["Ba", "4e", 0.2847, 0.0689, 0.7482], ["Cu", "2a", 0, 0, 0], ["O", "4e", 0.1411, 0.026, 0.2289], ["O", "4e", 0.1922, 0.7379, 0.0385], ["O", "4e", 0.4455, 0.2469, 0.0591], ["H", "4e", 0.2729, 0.5816, 0.7928], ["H", "4e", 0.2811, 0.7374, 0.9815], ["H", "4e", 0.3415, 0.1503, 0.4774]], "relaxed_in": "r²SCAN+U (U = 3 eV on Cu)", "starting_structure": "a measured one from the Crystallography Open Database"}, "ground_state": {"method": "r²SCAN+U", "program": "our DFT code", "energy_above_hull_meV_per_atom": 0, "magnetic_order": "antiferromagnetic", "kind_of_order_is_decided_in_this_method": false}, "notes_on_the_results": {"notes": ["The highest energy at which Ba 5p holds most of the states is −10.46 eV, and the next band begins 3.65 eV above that.", "The remaining notes are on the crystal's structure and ground state.", "The magnetic order is undecided, since the lowest states are too close to rank with confidence.", "The gap depends on the order: in r²SCAN+U and on the same k-points, another state, with a net moment of 1.0 μB per formula unit, has a gap that is 0.12 eV narrower.", "The electrons with a U may settle in several states, and this is the lowest that a search found in this cell."]}, "run_times": {"this_property": ["Our DFT code, r²SCAN+U single point with density of states, 2 runs (30 atoms, 60 k-points, 630-point k-mesh for the density of states, spin-polarised): 2.7 to 3.5 min each on 16 vCPUs (AMD EPYC).", "Of these, the runs added for the analysis of the shells (methods run: r²SCAN+U) used 43 vCPU-minutes.", "Of these, the runs added for the analysis of the band edges (methods run: r²SCAN+U) used 57 vCPU-minutes.", "A calculation may also rest on runs that weren't added for it."]}}